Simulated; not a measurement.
{"formula": "Ce4ReBr5", "space_group": "C2/m", "property": "magnetic ground state among collinear orders", "method": {"name": "r²SCAN+U (U = 1 eV on Ce)", "program": "dft", "known_error": "On oxides and halides of Ce and uranium we have tested it on only two measured magnets, which are too few to give its error."}, "notes": ["The moments are spins alone, and a site's is that within a sphere whose radius is about 0.4 of its atom's shortest bond.", "A label such as Ce1 counts that element's sites, in the structure's order.", "The values with spin–orbit coupling rest on a further run, with no atom moved and the spins started along c. All the others leave it out. A small change in Ce's spin doesn't show that the coupling matters little."], "caution": "Some of these results are doubtful; see the notes after them.", "values": {"magnetic_order": "ferromagnetic", "kind_of_order_is_decided_in_this_method": false, "net_moment_μB_per_formula_unit": 4.8, "magnetisation_T": 0.16, "site_moments_μB": {"Ce1": 1.03, "Ce2": 1.07, "Re": -0.15}, "spin_polarisation_at_fermi_level_percent": -2, "with_spin_orbit": {"sizes_of_spin_moments_μB": {"Ce": 1.02, "Re": 0.13}, "net_spin_moment_μB_per_formula_unit": 4.61}, "without_it_on_the_same_k_points": {"sizes_of_spin_moments_μB": {"Ce": 1.04, "Re": 0.18}, "net_spin_moment_μB_per_formula_unit": 4.66}, "list_of_orders": [{"order": "spins opposed in none of the Ce1–Ce2 pairs at 3.94 Å, all of the Ce1–Ce1 pairs at 5.01 Å, all of the Ce1–Ce2 pairs at 6.45 Å and all of the Ce1–Re pairs at 2.60 Å", "energy_meV_per_magnetic_atom": -7.4}, {"order": "spins opposed in half of the Ce1–Ce2 pairs at 3.94 Å, all of the Ce1–Ce1 pairs at 5.01 Å and none of the Ce1–Ce2 pairs at 6.45 Å (0.1 μB on Re)", "energy_meV_per_magnetic_atom": -5.1}, {"order": "spins opposed in half of the Ce1–Ce2 pairs at 3.94 Å, all of the Ce1–Ce1 pairs at 5.01 Å and all of the Ce1–Ce2 pairs at 6.45 Å (0.1 μB on Re)", "energy_meV_per_magnetic_atom": -4.1}, {"order": "parallel spins (0.1 μB on Re)", "energy_meV_per_magnetic_atom": 0}]}, "structure": {"cell": {"a": 18.683, "b": 4.275, "c": 9.052, "beta": 106.24}, "sites": [["Ce", "4i", 0.1449, 0, 0.08], ["Ce", "4i", 0.4964, 0, 0.7674], ["Re", "2a", 0, 0, 0], ["Br", "2c", 0, 0, 0.5], ["Br", "4i", 0.3311, 0, 0.1507], ["Br", "4i", 0.3277, 0, 0.67]], "relaxed_in": "r²SCAN+U (U = 1 eV on Ce)", "starting_structure": "a calculated one from the Alexandria database"}, "ground_state": {"method": "r²SCAN+U", "program": "dft", "energy_above_hull_meV_per_atom": 0}, "notes_on_the_results": {"notes": ["By their coarse meshes of k-points, the list's energies can be several meV off.", "The polarisation is averaged over about 0.1 eV, and is negative since it favours the minority spin.", "The lowest calculated mixture of competing phases rests on the fitted energy of Ce, with which that metal's compounds are usually off by 0.1 eV for each of its atoms, and seldom by over 0.3. Alloys and other metal-rich compounds of Ce are left out in r²SCAN+U, and one of them might lower the mixture.", "The magnetic order is undecided, since the lowest states are too close to rank with confidence. One of them has a net moment of 2.6 μB per formula unit, and the values are for another.", "This is the lowest state found from 37 collinear starts. The list's distances and energies, per Ce, are from rougher runs with fewer k-points, on the structure relaxed from parallel spins. With the two compared states relaxed and with the full k-points, the lowest of them no longer lies lower. The list leaves out further states, from −3.0 up.", "An order of the f orbitals shifts atoms by up to 0.02 Å, which is averaged out in the structure that is given.", "The electrons with a U may settle in several states, and this is the lowest that a search found in this cell. The orbitals with a U have less symmetry than the starting structure, and the atoms were free to follow. The moment on Ce is the spin alone, without the orbital moment, which opposes the spin and is usually larger. A run that starts from free atoms' orbitals, with high parallel spins, ends instead in another metallic state. That lies 24 meV per atom above the lowest state that a search of the orbitals finds, with both on a starting guess that a learned potential had relaxed and DFT hadn't.", "The crystal comes out as a metal with its U, which suits insulators: a U favours moments, and an order of charges or orbitals that would open a gap can be missed."]}}